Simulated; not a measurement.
{"formula": "Sc2Ge", "space_group": "P4/nmm", "property": "plasma frequency and Fermi velocity", "method": {"name": "r²SCAN", "program": "The DFT code and BoltzTraP2 26.3.1", "known_error": "In our tests on 28 metals, its plasma frequencies missed the measured ones by 13% in the median and were mostly too high, most of all in the magnets Fe and FeSn, at 1.7 and 2.6 times the measured."}, "notes": ["BoltzTraP2 interpolated the bands from 160 irreducible k-points. The sums over the Fermi surface are at 300 K, without spin–orbit coupling. The plasma frequency is Drude's, unscreened. All electrons are taken to have one mean free path λ, which isn't calculated. Correlations that make electrons heavier are left out.", "These are the figures of the magnetic order that is given, and can change much with that order."], "caution": "The crystal's structure or ground state is in some doubt; see the notes after the results.", "values": {"plasma_frequency_eV": 2.15, "rms_fermi_velocity_1e5_m_per_s": 2.6, "resistivity_times_mean_free_path_1e-16_ohm_m2": 30.0, "lowest_plasma_frequency_eV": 1.97, "highest_plasma_frequency_eV": 2.24, "resistivity_times_mean_free_path_along_best_axis_1e-16_ohm_m2": 27.3, "resistivity_times_mean_free_path_along_worst_axis_1e-16_ohm_m2": 37.3, "spin_polarisation_of_current_percent": -2}, "structure": {"origin_choice": 2, "cell": {"a": 4.074, "c": 7.458}, "sites": [["Sc", "2a", 0.75, 0.25, 0], ["Sc", "2c", 0.25, 0.25, 0.352], ["Ge", "2c", 0.25, 0.25, 0.7267]], "relaxed_in": "r²SCAN", "starting_structure": "a calculated one from the Alexandria database"}, "ground_state": {"method": "r²SCAN", "program": "dft", "energy_above_hull_meV_per_atom": 57, "magnetic_order": "ferromagnetic", "kind_of_order_is_decided_in_this_method": false}, "notes_on_the_results": {"notes": ["The plasma frequency is 2.24 eV in the ab plane and 1.97 along c, with a root mean square of 2.15.", "The resistivity times λ is 27.3 × 10⁻¹⁶ Ω m² in the ab plane and 37.3 along c, with a harmonic mean of 30.0.", "The mean plasma frequency is 1.51 eV for the majority spin and 1.54 eV for the minority spin, which add in squares. In these sums the two spins have 0.31 and 0.23 states per eV and atom, with root-mean-square velocities of 2.40 and 2.86 × 10⁵ m/s. With one relaxation time, the current's spin polarisation is 2%, in favour of the minority spin.", "The remaining notes are on the crystal's structure and ground state.", "The magnetic order is undecided, since the lowest states are too close to rank with confidence. DFT often gives a metal weak moments that the real one lacks, so this one's may not be real."]}, "run_times": {"this_property": ["r²SCAN single point with band energies, 3 runs (6 atoms, 720 k-points, spin-polarised): from 10 s (bands at 160 k-points) to 17 s (bands at 320 k-points) on 16 vCPUs (AMD EPYC), summing to 38 s.", "BoltzTraP2, band interpolation and Boltzmann transport, 2 runs (6 atoms, 12 bands): 4 s (72 irreducible k-points) and 4 s (160 irreducible k-points) on 4 vCPUs (Intel Xeon).", "Together these used 11 vCPU-minutes."]}}